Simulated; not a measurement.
{"material": "Bi on AlAs(001)", "family": "semiconductors under one contact", "design": {"semiconductor": "AlAs", "face": "(001)", "contact": "Bi"}, "name": "Bi on AlAs(001)", "semiconductor": "AlAs", "semiconductor_face": "(001)", "contact": "Bi", "contact_structure": "arsenic type", "contact_space_group": "R-3m", "spin": "none, so any magnetic order is left out", "terminating_element": null, "segregated_element": null, "method": "Periodic cells of alternating semiconductor and contact, each with two interfaces and its own orientation of the contact, which takes the strain. The learned potential PET-MAD chose each cell's endings and arrangement. Our DFT code then relaxed all but the semiconductor's middle in r²SCAN (PAW, 480 eV). A barrier joins r²SCAN's Fermi level to the bulk's HSE06 band edges through the electrostatic potential in that middle, with spin–orbit coupling in the valence edge. It and the interface energy are means of the cell's two interfaces. The interface energy is against the bulk semiconductor and the strained contact, whose strain energy is the learned potential's, at the chemical potentials given, which are in the middle of any range that is left free, and against the pure element for any added atoms. That with no reservoir has each cell at the potentials that favour it least, of those that the two crystals allow. A relaxation has settled once its forces are under 0.12 eV/Å and the next step promises under 0.03 eV, or once they are under 0.35 eV/Å and two steps have gained under 0.03 eV.", "check_against_measurements": {"summary": "The calculated electron barriers were compared with 84 published values, for cleanly laid metals and a few silicides on 16 semiconductors, and their difference between two semiconductors under one contact was 0.42 eV off (root mean square), or 0.38 eV without two partly finished cases. Diamond, SiC, GaN and ZnO were then set aside, as their barriers had been 0.6 to 1.2 eV off in separate checks of changing the contact, and on the other eleven it was 0.30 eV off, against 0.58 eV for predicting none, with barriers that were 0.16 eV too low on average, and nearly 0.4 eV on ZnS, ZnTe and CdTe. The difference between two contacts on one III–V crystal was worse than predicting none, and so was that between two nitrides or other such compounds on Si or Ge. On Ge, counting a later comparison, six of the seven contacts that were calculated under 0.35 eV measure 0.49 to 0.60. The ordered alloys, InAs, GaSb, AlSb, AlP, BP, BAs, BeTe, CdSe, the polar faces of CdS, compound contacts on any of these but Si and Ge, hole barriers, interface energies and the effect of changing the face are unchecked.", "properties": {"electron barrier": {"bar": "missed, with an error in a change of 0.42 eV, against a bar of 0.40 and 1.50 for predicting no change, once two partly finished cases are counted", "least_change_taken_as_resolved": "0.45 eV"}}, "failed": {"a barrier's change between two contacts on one III–V crystal": "an error in a change of 0.22 eV, against a bar of 0.40 and 0.17 for predicting no change", "a barrier's change between two nitrides or other such compounds on Si or Ge": "an error in a change of 0.36 eV, against a bar of 0.40 and 0.26 for predicting no change"}}, "notes": ["arsenic's chemical potential is against its layers as r²SCAN relaxed them, which lie much further apart than in grey arsenic", "every interface is clean and at 0 K; the search lets the outer 3 to 4 Å of each crystal mix, which for a reactive metal can take up most or all of the contact, as that may be only 11 Å thick", "the search is short and can miss the lowest arrangement, and the barriers have no image lowering or band bending", "the k-mesh is shifted to leave out the zone's centre, so states at a band's very edge aren't sampled; a negative barrier means that the Fermi level lies in the band, and its size is rough", "VASP supplied the band edges' small steps from the k-mesh to the true extrema, and the spin–orbit shift"], "caution": "Some of these results are doubtful; see the notes after them.", "electron_barrier_eV": 0.53, "hole_barrier_eV": 1.46, "hse06_band_gap_eV": 1.99, "interface_energy_J_per_m2": 0.82, "interface_energy_with_no_reservoir_J_per_m2": 1.06, "values_are": "means over the cells", "cells_without_a_result": 0, "barrier_standard_error_eV": 0.11, "barrier_standard_error_is": "from these cells' scatter", "chemical_potentials_against_the_elements_eV": {"Al": -0.63, "As": -0.63, "Bi": 0.0}, "cells": [{"contact_face": "(0001)", "contact_strains_percent": [6.3, 2.3], "area_angstrom2": 96.7, "formula": "Al48As54Bi42", "electron_barrier_eV": 0.29, "hole_barrier_eV": 1.7, "interface_energy_J_per_m2": 0.73, "k_mesh": [4, 2, 1], "largest_force_eV_per_angstrom": 0.059, "relaxation_settled": true, "thickest_mixed_layer_angstrom": 0.0, "contact_atoms": 42, "contact_atoms_over_3.6_angstrom_from_the_semiconductors": 30, "structure_from_the_learned_potential": {"lattice_angstrom": [[-8.028, 0.0, 0.0], [-4.014, -12.041, 0.0], [-4.519, -5.774, 41.58]], "species": ["Bi", "Bi", "Bi", "Bi", "Bi", "Bi", "Bi", "Bi", "Bi", "Bi", "Bi", "As", "As", "As", "As", "As", "As", "Al", "Al", "Al", "Al", "Al", "Al", "As", "As", "As", "As", "As", "As", "Al", "Al", "Al", "Al", "Al", "Al", "As", "As", "As", "As", "As", "As", "Al", "Al", "Al", "Al", "Al", "Al", "As", "As", "As", "As", "As", "As", "Al", "Al", "Al", "Al", "Al", "Al", "As", "As", "As", "As", "As", "As", "Al", "Al", "Al", "Al", "Al", "Al", "As", "As", "As", "As", "As", "As", "Al", "Al", "Al", "Al", "Al", "Al", "As", "As", "As", "As", "As", "As", "Al", "Al", "Al", "Al", "Al", "Al", "As", "As", "As", "As", "As", "As", "Al", "Al", "Al", "Al", "Al", "Al", "As", "As", "As", "As", "As", "As", "Bi", "Bi", "Bi", "Bi", "Bi", "Bi", "Bi", "Bi", "Bi", "Bi", "Bi", "Bi", "Bi", "Bi", "Bi", "Bi", "Bi", "Bi", "Bi", "Bi", "Bi", "Bi", "Bi", "Bi", "Bi", "Bi", "Bi", "Bi", "Bi", "Bi", "Bi"], "cartesian_positions_angstrom": [[-2.014, -3.935, -16.12], [-5.988, -6.333, -16.178], [-5.995, -1.57, -16.197], [-6.008, -11.144, -16.089], [-10.024, -8.795, -16.089], [-4.474, -4.009, -13.256], [-7.591, -4.011, -13.229], [-4.472, -8.057, -13.223], [-8.486, -12.008, -13.212], [-11.597, -12.011, -13.206], [-7.586, -8.052, -13.199], [-4.082, -2.005, -11.375], [-4.083, -6.02, -11.382], [-7.968, -1.999, -11.36], [-7.969, -6.019, -11.358], [-4.009, -10.025, -11.326], [-8.023, -10.037, -11.32], [-2.018, -6.019, -10.015], [-2.015, -2.011, -10.014], [-10.031, -9.958, -9.917], [-6.014, -10.113, -9.917], [-6.02, -1.999, -9.877], [-6.018, -6.03, -9.88], [-2.01, -4.015, -8.601], [-10.035, -12.0, -8.539], [-6.019, -8.071, -8.54], [-10.036, -7.97, -8.531], [-2.008, -0.059, -8.531], [-6.022, -4.015, -8.505], [-8.046, -4.014, -7.1], [-3.999, -4.014, -7.098], [-4.019, -0.003, -7.088], [-8.022, -8.022, -7.09], [-8.023, -0.005, -7.089], [-4.019, -8.024, -7.088], [-8.029, -6.018, -5.693], [-8.029, -2.012, -5.693], [-4.012, -6.018, -5.692], [-4.012, -2.011, -5.692], [-8.028, -10.034, -5.694], [-4.014, -10.036, -5.694], [-6.021, -10.034, -4.257], [-6.021, -6.021, -4.257], [-10.034, -10.034, -4.257], [-2.007, -6.021, -4.257], [-2.007, -2.007, -4.257], [-6.021, -2.007, -4.257], [-6.021, -8.028, -2.838], [-6.021, -4.014, -2.838], [-10.034, -8.028, -2.838], [-2.007, -4.014, -2.838], [-2.007, 0.0, -2.838], [-6.021, 0.0, -2.838], [-4.014, -12.041, -1.419], [-4.014, -8.028, -1.419], [-8.028, -12.041, -1.419], [-8.028, -8.028, -1.419], [-8.028, -4.014, -1.419], [-4.014, -4.014, -1.419], [-4.014, -10.034, 0.0], [-4.014, -6.021, 0.0], [-8.028, -10.034, 0.0], [-8.028, -6.021, 0.0], [-8.028, -2.007, 0.0], [-4.014, -2.007, 0.0], [-6.021, -2.007, 1.419], [-10.034, -10.034, 1.419], [-2.007, -2.007, 1.419], [-6.021, -10.034, 1.419], [-6.021, -6.021, 1.419], [-2.007, -6.021, 1.419], [-10.034, -12.041, 2.838], [-10.034, -8.028, 2.838], [-6.021, -12.041, 2.838], [-6.021, -8.028, 2.838], [-6.021, -4.014, 2.838], [-2.007, -4.014, 2.838], [-4.014, -4.014, 4.257], [-8.028, -12.041, 4.257], [-8.028, -4.014, 4.257], [-4.014, -12.041, 4.257], [-4.014, -8.028, 4.257], [-8.028, -8.028, 4.257], [-4.013, -2.006, 5.695], [-8.028, -10.036, 5.695], [-8.027, -2.008, 5.687], [-4.013, -10.034, 5.687], [-4.014, -6.02, 5.69], [-8.028, -6.022, 5.692], [-6.026, -2.033, 7.093], [-10.036, -6.048, 7.093], [-2.001, -1.981, 7.092], [-6.02, -5.994, 7.093], [-6.015, -10.061, 7.092], [-10.04, -10.008, 7.093], [-2.0, -4.015, 8.483], [-6.032, -0.001, 8.484], [-6.012, -8.029, 8.483], [-6.025, -4.014, 8.593], [-1.987, -0.001, 8.593], [-10.042, -8.029, 8.594], [-4.071, 0.0, 9.909], [-7.963, -8.039, 9.922], [-3.948, -4.005, 9.926], [-8.091, -4.026, 9.947], [-4.079, -8.019, 9.952], [-7.958, -0.003, 9.965], [-8.042, -10.045, 11.324], [-4.03, -1.994, 11.326], [-8.013, -6.044, 11.35], [-4.001, -5.999, 11.357], [-8.04, -2.022, 11.383], [-4.019, -10.025, 11.387], [-6.062, -10.476, 13.21], [-2.054, -1.552, 13.208], [-6.0, -5.568, 13.215], [-10.007, -6.456, 13.215], [-10.028, -9.577, 13.219], [-6.024, -2.446, 13.219], [-4.072, -0.052, 16.126], [-8.044, -7.288, 16.144], [-4.032, -4.868, 16.148], [-8.056, -2.502, 16.169], [-4.04, -9.649, 16.173], [-1.37, -0.048, 17.628], [-9.362, -9.678, 17.668], [-5.338, -7.239, 17.66], [-9.354, -4.906, 17.66], [-5.35, -2.459, 17.662], [-6.623, -9.732, 20.025], [-2.621, -7.312, 20.043], [-6.625, -4.879, 20.033], [-2.606, -2.481, 20.029], [-6.626, -0.078, 20.04], [-7.945, -2.483, 21.552], [-3.918, -0.074, 21.54], [-3.935, -9.715, 21.549], [-7.926, -7.307, 21.531], [-3.926, -4.869, 21.548], [-1.215, -0.09, 23.96], [-9.182, -9.725, 23.879], [-5.237, -7.309, 23.941], [-9.194, -4.877, 23.932], [-5.181, -2.536, 23.934]]}, "structure_relaxed_in_r2scan": {"lattice_angstrom": [[-8.028, 0.0, 0.0], [-4.014, -12.041, 0.0], [-4.397, -5.755, 41.122]], "species": ["Bi", "Bi", "Bi", "Bi", "Bi", "Bi", "Bi", "Bi", "Bi", "Bi", "Bi", "As", "As", "As", "As", "As", "As", "Al", "Al", "Al", "Al", "Al", "Al", "As", "As", "As", "As", "As", "As", "Al", "Al", "Al", "Al", "Al", "Al", "As", "As", "As", "As", "As", "As", "Al", "Al", "Al", "Al", "Al", "Al", "As", "As", "As", "As", "As", "As", "Al", "Al", "Al", "Al", "Al", "Al", "As", "As", "As", "As", "As", "As", "Al", "Al", "Al", "Al", "Al", "Al", "As", "As", "As", "As", "As", "As", "Al", "Al", "Al", "Al", "Al", "Al", "As", "As", "As", "As", "As", "As", "Al", "Al", "Al", "Al", "Al", "Al", "As", "As", "As", "As", "As", "As", "Al", "Al", "Al", "Al", "Al", "Al", "As", "As", "As", "As", "As", "As", "Bi", "Bi", "Bi", "Bi", "Bi", "Bi", "Bi", "Bi", "Bi", "Bi", "Bi", "Bi", "Bi", "Bi", "Bi", "Bi", "Bi", "Bi", "Bi", "Bi", "Bi", "Bi", "Bi", "Bi", "Bi", "Bi", "Bi", "Bi", "Bi", "Bi", "Bi"], "cartesian_positions_angstrom": [[-2.097, -3.956, -15.913], [-6.03, -6.328, -15.957], [-6.037, -1.628, -15.971], [-6.07, -11.158, -15.813], [-10.085, -8.868, -15.806], [-4.48, -4.015, -13.37], [-7.574, -4.016, -13.326], [-4.43, -8.037, -13.229], [-8.467, -12.032, -13.244], [-11.605, -12.037, -13.204], [-7.579, -8.044, -13.212], [-4.071, -2.033, -11.414], [-4.069, -5.989, -11.406], [-7.98, -2.033, -11.393], [-7.976, -6.003, -11.402], [-3.988, -10.023, -11.331], [-8.0, -10.046, -11.336], [-2.017, -6.024, -10.028], [-2.022, -2.0, -10.027], [-10.01, -9.972, -9.937], [-6.0, -10.088, -9.934], [-6.013, -2.003, -9.93], [-6.015, -6.023, -9.929], [-2.008, -4.013, -8.595], [-10.027, -12.015, -8.538], [-6.013, -8.049, -8.534], [-10.025, -7.98, -8.525], [-1.999, -0.043, -8.526], [-6.022, -4.012, -8.511], [-8.043, -4.013, -7.119], [-4.0, -4.013, -7.118], [-4.013, -0.006, -7.107], [-8.016, -8.021, -7.104], [-8.016, -0.004, -7.106], [-4.011, -8.019, -7.105], [-8.029, -6.015, -5.684], [-8.029, -2.011, -5.684], [-4.011, -6.014, -5.683], [-4.011, -2.011, -5.684], [-8.027, -10.035, -5.686], [-4.013, -10.032, -5.686], [-6.021, -10.034, -4.257], [-6.021, -6.021, -4.257], [-10.034, -10.034, -4.257], [-2.007, -6.021, -4.257], [-2.007, -2.007, -4.257], [-6.021, -2.007, -4.257], [-6.021, -8.028, -2.838], [-6.021, -4.014, -2.838], [-10.034, -8.028, -2.838], [-2.007, -4.014, -2.838], [-2.007, 0.0, -2.838], [-6.021, 0.0, -2.838], [-4.014, -12.041, -1.419], [-4.014, -8.028, -1.419], [-8.028, -12.041, -1.419], [-8.028, -8.028, -1.419], [-8.028, -4.014, -1.419], [-4.014, -4.014, -1.419], [-4.014, -10.034, 0.0], [-4.014, -6.021, 0.0], [-8.028, -10.034, 0.0], [-8.028, -6.021, 0.0], [-8.028, -2.007, 0.0], [-4.014, -2.007, 0.0], [-6.021, -2.007, 1.419], [-10.034, -10.034, 1.419], [-2.007, -2.007, 1.419], [-6.021, -10.034, 1.419], [-6.021, -6.021, 1.419], [-2.007, -6.021, 1.419], [-10.034, -12.041, 2.838], [-10.034, -8.028, 2.838], [-6.021, -12.041, 2.838], [-6.021, -8.028, 2.838], [-6.021, -4.014, 2.838], [-2.007, -4.014, 2.838], [-4.014, -4.014, 4.257], [-8.028, -12.041, 4.257], [-8.028, -4.014, 4.257], [-4.014, -12.041, 4.257], [-4.014, -8.028, 4.257], [-8.028, -8.028, 4.257], [-4.013, -2.006, 5.693], [-8.027, -10.035, 5.694], [-8.026, -2.008, 5.683], [-4.012, -10.034, 5.682], [-4.012, -6.02, 5.688], [-8.026, -6.022, 5.689], [-6.026, -2.026, 7.12], [-10.033, -6.042, 7.12], [-1.999, -1.988, 7.119], [-6.018, -6.003, 7.12], [-6.011, -10.056, 7.119], [-10.041, -10.017, 7.121], [-2.003, -4.015, 8.509], [-6.03, -0.002, 8.51], [-6.013, -8.029, 8.51], [-6.03, -4.016, 8.593], [-1.977, -0.001, 8.593], [-10.047, -8.029, 8.596], [-4.047, -0.001, 9.948], [-7.979, -8.049, 9.97], [-3.967, -3.995, 9.973], [-8.082, -4.024, 10.0], [-4.069, -8.023, 10.009], [-7.966, -0.002, 10.028], [-8.072, -10.054, 11.366], [-4.071, -1.99, 11.363], [-8.04, -6.052, 11.394], [-4.021, -5.992, 11.407], [-8.056, -2.026, 11.447], [-4.04, -10.024, 11.455], [-6.12, -10.476, 13.292], [-2.11, -1.607, 13.28], [-6.026, -5.604, 13.276], [-10.03, -6.431, 13.286], [-10.069, -9.681, 13.342], [-6.07, -2.371, 13.35], [-4.144, -0.013, 15.923], [-8.039, -7.29, 16.063], [-4.026, -4.849, 16.053], [-8.088, -2.572, 16.08], [-4.088, -9.56, 16.08], [-1.406, -0.015, 17.42], [-9.417, -9.64, 17.579], [-5.372, -7.145, 17.622], [-9.392, -4.95, 17.605], [-5.372, -2.42, 17.531], [-6.603, -9.769, 19.859], [-2.594, -7.353, 19.934], [-6.599, -4.881, 19.913], [-2.608, -2.47, 19.884], [-6.623, -0.1, 19.898], [-7.977, -2.449, 21.43], [-3.909, -0.061, 21.402], [-3.952, -9.737, 21.413], [-7.89, -7.313, 21.395], [-3.921, -4.825, 21.421], [-1.169, -0.158, 23.796], [-9.11, -9.742, 23.625], [-5.201, -7.311, 23.768], [-9.108, -4.902, 23.748], [-5.09, -2.602, 23.742]]}}, {"contact_face": "(10-11)", "contact_strains_percent": [3.6, -5.1], "area_angstrom2": 96.7, "formula": "Al48As54Bi34", "electron_barrier_eV": 0.43, "hole_barrier_eV": 1.57, "interface_energy_J_per_m2": 0.81, "rough_electron_barriers_at_the_semiconductors_upper_and_lower_faces_from_the_field_in_its_middle_eV": [0.55, 0.3], "k_mesh": [4, 2, 1], "largest_force_eV_per_angstrom": 0.112, "relaxation_settled": true, "thickest_mixed_layer_angstrom": 0.0, "contact_atoms": 34, "contact_atoms_over_3.6_angstrom_from_the_semiconductors": 22, "structure_from_the_learned_potential": {"lattice_angstrom": [[-8.028, 0.0, 0.0], [-4.014, -12.041, 0.0], [2.285, -0.007, 38.343]], "species": ["Bi", "Bi", "Bi", "Bi", "Bi", "Bi", "Bi", "Bi", "Bi", "Bi", "Bi", "As", "As", "As", "As", "As", "As", "Al", "Al", "Al", "Al", "Al", "Al", "As", "As", "As", "As", "As", "As", "Al", "Al", "Al", "Al", "Al", "Al", "As", "As", "As", "As", "As", "As", "Al", "Al", "Al", "Al", "Al", "Al", "As", "As", "As", "As", "As", "As", "Al", "Al", "Al", "Al", "Al", "Al", "As", "As", "As", "As", "As", "As", "Al", "Al", "Al", "Al", "Al", "Al", "As", "As", "As", "As", "As", "As", "Al", "Al", "Al", "Al", "Al", "Al", "As", "As", "As", "As", "As", "As", "Al", "Al", "Al", "Al", "Al", "Al", "As", "As", "As", "As", "As", "As", "Al", "Al", "Al", "Al", "Al", "Al", "As", "As", "As", "As", "As", "As", "Bi", "Bi", "Bi", "Bi", "Bi", "Bi", "Bi", "Bi", "Bi", "Bi", "Bi", "Bi", "Bi", "Bi", "Bi", "Bi", "Bi", "Bi", "Bi", "Bi", "Bi", "Bi", "Bi"], "cartesian_positions_angstrom": [[-2.132, -2.353, -16.159], [-6.088, 0.032, -16.062], [-6.147, -9.641, -16.164], [-10.129, -7.16, -16.046], [-6.112, -4.83, -16.048], [-4.465, -12.033, -13.206], [-3.568, 0.006, -13.239], [-7.571, -7.986, -13.222], [-4.449, -7.984, -13.208], [-3.563, -4.045, -13.223], [-8.469, -4.042, -13.213], [-4.077, -10.017, -11.353], [-7.965, -10.02, -11.374], [-8.091, -2.014, -11.357], [-3.952, -2.01, -11.375], [-8.034, -6.02, -11.323], [-4.021, -6.009, -11.32], [-10.029, -10.038, -10.01], [-6.016, -2.007, -10.011], [-6.028, -10.022, -9.875], [-6.029, -5.945, -9.916], [-10.041, -6.098, -9.917], [-2.014, -2.02, -9.877], [-6.016, -0.002, -8.599], [-2.008, -4.058, -8.537], [-6.024, -7.984, -8.535], [-10.034, -8.085, -8.529], [-6.02, -3.958, -8.528], [-2.009, -0.001, -8.507], [-12.025, -12.041, -7.101], [-8.042, -12.042, -7.096], [-8.024, -8.031, -7.085], [-4.02, -8.033, -7.088], [-8.033, -4.008, -7.088], [-4.009, -4.011, -7.087], [-8.028, -6.02, -5.692], [-8.026, -2.002, -5.692], [-4.014, -6.023, -5.692], [-4.015, -2.004, -5.691], [-8.03, -10.04, -5.691], [-4.012, -10.04, -5.692], [-6.021, -10.034, -4.257], [-6.021, -6.021, -4.257], [-10.034, -10.034, -4.257], [-2.007, -6.021, -4.257], [-2.007, -2.007, -4.257], [-6.021, -2.007, -4.257], [-6.021, -8.028, -2.838], [-6.021, -4.014, -2.838], [-10.034, -8.028, -2.838], [-2.007, -4.014, -2.838], [-2.007, 0.0, -2.838], [-6.021, 0.0, -2.838], [-4.014, -12.041, -1.419], [-4.014, -8.028, -1.419], [-8.028, -12.041, -1.419], [-8.028, -8.028, -1.419], [-8.028, -4.014, -1.419], [-4.014, -4.014, -1.419], [-4.014, -10.034, 0.0], [-4.014, -6.021, 0.0], [-8.028, -10.034, 0.0], [-8.028, -6.021, 0.0], [-8.028, -2.007, 0.0], [-4.014, -2.007, 0.0], [-6.021, -2.007, 1.419], [-10.034, -10.034, 1.419], [-2.007, -2.007, 1.419], [-6.021, -10.034, 1.419], [-6.021, -6.021, 1.419], [-2.007, -6.021, 1.419], [-10.034, -12.041, 2.838], [-10.034, -8.028, 2.838], [-6.021, -12.041, 2.838], [-6.021, -8.028, 2.838], [-6.021, -4.014, 2.838], [-2.007, -4.014, 2.838], [-4.014, -4.014, 4.257], [-8.028, -12.041, 4.257], [-8.028, -4.014, 4.257], [-4.014, -12.041, 4.257], [-4.014, -8.028, 4.257], [-8.028, -8.028, 4.257], [-4.028, -2.007, 5.688], [-8.042, -10.035, 5.687], [-8.012, -2.005, 5.685], [-3.999, -10.037, 5.685], [-4.015, -6.021, 5.7], [-8.029, -6.022, 5.7], [-2.005, -2.001, 7.053], [-6.019, -10.039, 7.052], [-10.036, -6.023, 7.107], [-6.022, -6.014, 7.107], [-6.022, -2.001, 7.115], [-10.036, -10.037, 7.116], [-6.004, -12.04, 8.483], [-2.004, -3.979, 8.51], [-6.019, -8.062, 8.506], [-6.029, -4.008, 8.57], [-5.995, 0.0, 8.581], [-10.042, -8.031, 8.569], [-4.038, -12.039, 9.916], [-3.983, -3.993, 9.932], [-7.996, -8.044, 9.931], [-3.938, 0.0, 9.939], [-8.066, -4.036, 9.953], [-4.055, -8.002, 9.948], [-8.175, -6.064, 11.315], [-4.162, -5.975, 11.314], [-8.04, -1.979, 11.369], [-4.025, -10.054, 11.366], [-7.957, -10.051, 11.38], [-3.949, -1.986, 11.386], [-6.264, -5.252, 13.083], [-10.285, -6.783, 13.097], [-6.002, -1.576, 13.188], [-10.009, -10.447, 13.183], [-5.956, -10.163, 13.329], [-1.946, -1.858, 13.33], [-5.213, -7.523, 14.764], [-9.236, -4.504, 14.76], [-3.712, -9.663, 16.934], [-7.722, -7.198, 16.826], [-3.705, -4.82, 16.828], [-7.728, -2.357, 16.922], [-7.732, -12.036, 16.784], [-2.445, -2.337, 18.369], [-6.314, 0.008, 18.411], [-6.462, -9.691, 18.366], [-10.561, -7.205, 18.404], [-6.546, -4.811, 18.398], [-9.119, -9.612, 20.764], [-5.111, -7.167, 20.702], [-9.119, -4.836, 20.7], [-5.104, -2.386, 20.769], [-1.185, 0.018, 20.655]]}, "structure_relaxed_in_r2scan": {"lattice_angstrom": [[-8.028, 0.0, 0.0], [-4.014, -12.041, 0.0], [1.745, -0.007, 37.817]], "species": ["Bi", "Bi", "Bi", "Bi", "Bi", "Bi", "Bi", "Bi", "Bi", "Bi", "Bi", "As", "As", "As", "As", "As", "As", "Al", "Al", "Al", "Al", "Al", "Al", "As", "As", "As", "As", "As", "As", "Al", "Al", "Al", "Al", "Al", "Al", "As", "As", "As", "As", "As", "As", "Al", "Al", "Al", "Al", "Al", "Al", "As", "As", "As", "As", "As", "As", "Al", "Al", "Al", "Al", "Al", "Al", "As", "As", "As", "As", "As", "As", "Al", "Al", "Al", "Al", "Al", "Al", "As", "As", "As", "As", "As", "As", "Al", "Al", "Al", "Al", "Al", "Al", "As", "As", "As", "As", "As", "As", "Al", "Al", "Al", "Al", "Al", "Al", "As", "As", "As", "As", "As", "As", "Al", "Al", "Al", "Al", "Al", "Al", "As", "As", "As", "As", "As", "As", "Bi", "Bi", "Bi", "Bi", "Bi", "Bi", "Bi", "Bi", "Bi", "Bi", "Bi", "Bi", "Bi", "Bi", "Bi", "Bi", "Bi", "Bi", "Bi", "Bi", "Bi", "Bi", "Bi"], "cartesian_positions_angstrom": [[-1.972, -2.193, -15.857], [-5.922, 0.071, -15.77], [-6.044, -9.777, -15.88], [-10.0, -7.226, -15.656], [-5.962, -4.973, -15.676], [-4.47, -12.077, -13.313], [-3.548, -0.02, -13.27], [-7.638, -7.98, -13.132], [-4.483, -7.988, -13.162], [-3.588, -4.016, -13.252], [-8.491, -4.012, -13.293], [-4.059, -10.054, -11.393], [-7.978, -10.052, -11.35], [-8.08, -2.026, -11.41], [-3.953, -2.007, -11.377], [-8.029, -5.965, -11.31], [-4.028, -5.994, -11.317], [-10.04, -10.02, -10.008], [-6.022, -2.015, -10.025], [-6.008, -10.026, -9.912], [-6.026, -5.965, -9.911], [-10.04, -6.08, -9.928], [-1.996, -2.023, -9.915], [-6.026, -0.002, -8.594], [-2.009, -4.045, -8.522], [-6.019, -8.004, -8.519], [-10.037, -8.067, -8.512], [-6.021, -3.962, -8.515], [-2.0, -0.005, -8.509], [-12.027, -12.044, -7.11], [-8.04, -12.044, -7.12], [-8.023, -8.034, -7.095], [-4.018, -8.03, -7.092], [-8.033, -4.009, -7.096], [-4.011, -4.005, -7.095], [-8.027, -6.021, -5.682], [-8.026, -2.003, -5.681], [-4.014, -6.017, -5.681], [-4.016, -1.999, -5.682], [-8.03, -10.044, -5.685], [-4.012, -10.04, -5.683], [-6.021, -10.034, -4.257], [-6.021, -6.021, -4.257], [-10.034, -10.034, -4.257], [-2.007, -6.021, -4.257], [-2.007, -2.007, -4.257], [-6.021, -2.007, -4.257], [-6.021, -8.028, -2.838], [-6.021, -4.014, -2.838], [-10.034, -8.028, -2.838], [-2.007, -4.014, -2.838], [-2.007, 0.0, -2.838], [-6.021, 0.0, -2.838], [-4.014, -12.041, -1.419], [-4.014, -8.028, -1.419], [-8.028, -12.041, -1.419], [-8.028, -8.028, -1.419], [-8.028, -4.014, -1.419], [-4.014, -4.014, -1.419], [-4.014, -10.034, 0.0], [-4.014, -6.021, 0.0], [-8.028, -10.034, 0.0], [-8.028, -6.021, 0.0], [-8.028, -2.007, 0.0], [-4.014, -2.007, 0.0], [-6.021, -2.007, 1.419], [-10.034, -10.034, 1.419], [-2.007, -2.007, 1.419], [-6.021, -10.034, 1.419], [-6.021, -6.021, 1.419], [-2.007, -6.021, 1.419], [-10.034, -12.041, 2.838], [-10.034, -8.028, 2.838], [-6.021, -12.041, 2.838], [-6.021, -8.028, 2.838], [-6.021, -4.014, 2.838], [-2.007, -4.014, 2.838], [-4.014, -4.014, 4.257], [-8.028, -12.041, 4.257], [-8.028, -4.014, 4.257], [-4.014, -12.041, 4.257], [-4.014, -8.028, 4.257], [-8.028, -8.028, 4.257], [-4.015, -2.008, 5.671], [-8.03, -10.032, 5.671], [-8.008, -2.008, 5.674], [-3.995, -10.032, 5.674], [-4.004, -6.021, 5.69], [-8.017, -6.021, 5.69], [-1.998, -2.013, 7.07], [-6.012, -10.028, 7.069], [-10.021, -6.028, 7.126], [-6.007, -6.014, 7.127], [-6.008, -2.024, 7.114], [-10.023, -10.011, 7.114], [-6.013, -12.04, 8.471], [-1.983, -3.985, 8.512], [-5.998, -8.057, 8.513], [-5.99, -4.007, 8.573], [-6.004, 0.005, 8.514], [-10.006, -8.03, 8.58], [-4.022, -12.042, 9.896], [-3.944, -4.098, 9.983], [-7.956, -7.94, 9.988], [-3.978, 0.007, 9.913], [-8.031, -4.101, 9.967], [-4.021, -7.94, 9.972], [-8.306, -6.017, 11.404], [-4.308, -6.016, 11.404], [-8.042, -1.986, 11.321], [-4.025, -10.06, 11.333], [-7.963, -10.046, 11.343], [-3.954, -1.987, 11.334], [-6.527, -5.113, 13.292], [-10.534, -6.924, 13.258], [-6.002, -1.672, 13.132], [-10.012, -10.392, 13.143], [-5.975, -10.314, 13.255], [-1.968, -1.676, 13.23], [-5.238, -7.462, 14.803], [-9.283, -4.6, 14.813], [-3.903, -9.7, 16.828], [-8.184, -7.071, 16.633], [-4.187, -4.918, 16.663], [-8.045, -2.342, 16.86], [-7.938, -12.082, 16.591], [-2.801, -2.439, 18.208], [-6.456, -0.066, 18.314], [-6.687, -9.704, 18.144], [-10.843, -7.181, 18.32], [-6.866, -4.854, 18.312], [-9.577, -9.602, 20.552], [-5.589, -7.25, 20.553], [-9.507, -4.846, 20.655], [-5.392, -2.396, 20.683], [-1.701, 0.081, 20.237]]}}, {"contact_face": "(11-20)", "contact_strains_percent": [2.3, -3.0], "area_angstrom2": 96.7, "formula": "Al48As54Bi35", "electron_barrier_eV": 0.6, "hole_barrier_eV": 1.4, "interface_energy_J_per_m2": 0.86, "rough_electron_barriers_at_the_semiconductors_upper_and_lower_faces_from_the_field_in_its_middle_eV": [0.83, 0.37], "k_mesh": [4, 2, 1], "largest_force_eV_per_angstrom": 0.063, "relaxation_settled": true, "thickest_mixed_layer_angstrom": 0.0, "contact_atoms": 35, "contact_atoms_over_3.6_angstrom_from_the_semiconductors": 24, "structure_from_the_learned_potential": {"lattice_angstrom": [[8.028, 0.0, 0.0], [0.0, 12.041, 0.0], [3.69, 2.868, 39.132]], "species": ["Bi", "Bi", "Bi", "Bi", "Bi", "Bi", "Bi", "Bi", "Bi", "Bi", "Bi", "Bi", "As", "As", "As", "As", "As", "As", "Al", "Al", "Al", "Al", "Al", "Al", "As", "As", "As", "As", "As", "As", "Al", "Al", "Al", "Al", "Al", "Al", "As", "As", "As", "As", "As", "As", "Al", "Al", "Al", "Al", "Al", "Al", "As", "As", "As", "As", "As", "As", "Al", "Al", "Al", "Al", "Al", "Al", "As", "As", "As", "As", "As", "As", "Al", "Al", "Al", "Al", "Al", "Al", "As", "As", "As", "As", "As", "As", "Al", "Al", "Al", "Al", "Al", "Al", "As", "As", "As", "As", "As", "As", "Al", "Al", "Al", "Al", "Al", "Al", "As", "As", "As", "As", "As", "As", "Al", "Al", "Al", "Al", "Al", "Al", "As", "As", "As", "As", "As", "As", "Bi", "Bi", "Bi", "Bi", "Bi", "Bi", "Bi", "Bi", "Bi", "Bi", "Bi", "Bi", "Bi", "Bi", "Bi", "Bi", "Bi", "Bi", "Bi", "Bi", "Bi", "Bi", "Bi"], "cartesian_positions_angstrom": [[-0.312, -0.571, -16.65], [7.521, 5.738, -16.377], [2.175, 9.743, -16.284], [4.85, 1.686, -16.289], [5.08, 7.5, -16.687], [2.36, 3.44, -16.544], [4.489, 3.995, -13.243], [4.391, 8.047, -13.221], [7.625, 3.99, -13.244], [3.541, 12.007, -13.205], [7.524, 8.038, -13.259], [0.41, 12.057, -13.157], [7.966, 6.028, -11.406], [4.084, 6.006, -11.368], [3.997, 10.034, -11.321], [0.006, 2.021, -11.306], [4.03, 1.999, -11.378], [8.011, 10.014, -11.35], [2.009, 6.016, -10.023], [2.026, 2.067, -9.934], [1.99, 9.969, -9.922], [6.021, 1.936, -9.92], [6.011, 10.103, -9.919], [6.03, 6.016, -9.893], [2.011, 12.041, -8.581], [6.021, 3.981, -8.547], [6.025, 8.054, -8.55], [2.01, 4.056, -8.544], [2.002, 7.975, -8.542], [6.016, 12.04, -8.467], [4.019, 4.02, -7.094], [8.025, 4.015, -7.097], [8.023, 8.023, -7.091], [4.019, 8.022, -7.099], [0.029, 0.004, -7.086], [3.984, -0.003, -7.079], [4.006, 2.01, -5.692], [4.019, 6.021, -5.691], [4.007, 10.025, -5.691], [8.035, 2.011, -5.691], [8.023, 6.017, -5.692], [8.036, 10.032, -5.693], [6.021, 10.034, -4.257], [6.021, 2.007, -4.257], [6.021, 6.021, -4.257], [2.007, 10.034, -4.257], [2.007, 2.007, -4.257], [2.007, 6.021, -4.257], [6.021, 0.0, -2.838], [6.021, 4.014, -2.838], [6.021, 8.028, -2.838], [2.007, 12.041, -2.838], [2.007, 4.014, -2.838], [2.007, 8.028, -2.838], [0.0, 8.028, -1.419], [0.0, 0.0, -1.419], [0.0, 4.014, -1.419], [4.014, 8.028, -1.419], [4.014, 0.0, -1.419], [4.014, 4.014, -1.419], [0.0, 10.034, 0.0], [0.0, 2.007, 0.0], [0.0, 6.021, 0.0], [4.014, 10.034, 0.0], [4.014, 2.007, 0.0], [4.014, 6.021, 0.0], [2.007, 6.021, 1.419], [2.007, 10.034, 1.419], [2.007, 2.007, 1.419], [6.021, 6.021, 1.419], [6.021, 10.034, 1.419], [6.021, 2.007, 1.419], [2.007, 8.028, 2.838], [2.007, 0.0, 2.838], [2.007, 4.014, 2.838], [6.021, 8.028, 2.838], [6.021, 0.0, 2.838], [6.021, 4.014, 2.838], [4.014, 4.014, 4.257], [4.014, 8.028, 4.257], [4.014, 0.0, 4.257], [8.028, 4.014, 4.257], [8.028, 8.028, 4.257], [8.028, 0.0, 4.257], [4.012, 6.024, 5.675], [4.008, 10.044, 5.684], [4.02, 1.992, 5.689], [8.031, 6.025, 5.675], [8.035, 10.042, 5.685], [8.021, 1.992, 5.688], [6.021, 6.037, 7.078], [2.007, 6.072, 7.089], [2.006, 1.944, 7.092], [6.021, 10.08, 7.092], [6.021, 1.962, 7.118], [2.009, 10.033, 7.121], [2.008, 4.005, 8.428], [6.026, 4.007, 8.494], [6.021, 8.056, 8.464], [2.017, 8.038, 8.573], [2.002, 12.019, 8.598], [6.02, 12.038, 8.622], [3.982, 3.982, 9.84], [0.04, 3.984, 9.849], [7.978, 8.198, 9.925], [4.075, 8.19, 9.942], [3.991, 11.864, 10.053], [0.016, 11.872, 10.059], [7.998, 6.047, 11.158], [4.042, 6.03, 11.188], [3.96, 2.014, 11.298], [0.052, 2.021, 11.337], [4.304, 9.978, 11.572], [7.727, 9.977, 11.562], [1.989, 6.355, 12.978], [1.996, 9.573, 13.022], [6.027, 5.621, 13.044], [6.013, 2.512, 13.084], [2.026, 2.64, 13.154], [1.784, 0.51, 15.736], [4.732, 10.328, 16.128], [7.137, 8.459, 15.905], [7.46, 2.39, 16.292], [4.449, 4.531, 16.092], [2.086, 6.377, 16.421], [5.841, 0.445, 18.11], [0.499, 4.557, 18.302], [3.208, 8.678, 18.225], [6.076, 6.366, 17.987], [0.612, 10.244, 17.871], [3.321, 2.189, 17.855], [1.82, 0.537, 20.5], [4.519, 4.545, 20.601], [7.18, 8.536, 20.553], [2.048, 6.342, 20.848], [4.787, 10.433, 20.818], [7.408, 2.363, 20.864]]}, "structure_relaxed_in_r2scan": {"lattice_angstrom": [[8.028, 0.0, 0.0], [0.0, 12.041, 0.0], [3.692, 2.904, 38.783]], "species": ["Bi", "Bi", "Bi", "Bi", "Bi", "Bi", "Bi", "Bi", "Bi", "Bi", "Bi", "Bi", "As", "As", "As", "As", "As", "As", "Al", "Al", "Al", "Al", "Al", "Al", "As", "As", "As", "As", "As", "As", "Al", "Al", "Al", "Al", "Al", "Al", "As", "As", "As", "As", "As", "As", "Al", "Al", "Al", "Al", "Al", "Al", "As", "As", "As", "As", "As", "As", "Al", "Al", "Al", "Al", "Al", "Al", "As", "As", "As", "As", "As", "As", "Al", "Al", "Al", "Al", "Al", "Al", "As", "As", "As", "As", "As", "As", "Al", "Al", "Al", "Al", "Al", "Al", "As", "As", "As", "As", "As", "As", "Al", "Al", "Al", "Al", "Al", "Al", "As", "As", "As", "As", "As", "As", "Al", "Al", "Al", "Al", "Al", "Al", "As", "As", "As", "As", "As", "As", "Bi", "Bi", "Bi", "Bi", "Bi", "Bi", "Bi", "Bi", "Bi", "Bi", "Bi", "Bi", "Bi", "Bi", "Bi", "Bi", "Bi", "Bi", "Bi", "Bi", "Bi", "Bi", "Bi"], "cartesian_positions_angstrom": [[-0.382, -0.682, -16.488], [7.6, 5.819, -16.179], [2.21, 9.793, -15.972], [4.845, 1.627, -15.997], [5.063, 7.398, -16.56], [2.242, 3.219, -16.266], [4.452, 4.028, -13.325], [4.386, 7.966, -13.347], [7.621, 4.015, -13.31], [3.582, 11.976, -13.155], [7.504, 7.96, -13.46], [0.389, 12.027, -13.098], [7.972, 6.047, -11.467], [4.081, 6.002, -11.395], [3.978, 9.976, -11.324], [0.02, 2.058, -11.321], [4.038, 2.032, -11.408], [8.019, 9.934, -11.384], [2.005, 6.035, -10.045], [2.037, 2.069, -9.952], [1.975, 10.01, -9.935], [6.03, 1.962, -9.946], [6.017, 10.103, -9.969], [6.039, 6.034, -9.94], [2.008, 12.063, -8.562], [6.027, 4.003, -8.55], [6.024, 8.063, -8.555], [2.018, 4.068, -8.55], [1.995, 7.996, -8.545], [6.017, 12.048, -8.488], [4.024, 4.031, -7.112], [8.032, 4.021, -7.117], [8.02, 8.029, -7.11], [4.014, 8.026, -7.123], [0.018, 0.015, -7.102], [3.994, 0.002, -7.099], [4.009, 2.018, -5.69], [4.019, 6.029, -5.686], [4.008, 10.03, -5.689], [8.033, 2.02, -5.684], [8.023, 6.022, -5.688], [8.034, 10.039, -5.69], [6.021, 10.034, -4.257], [6.021, 2.007, -4.257], [6.021, 6.021, -4.257], [2.007, 10.034, -4.257], [2.007, 2.007, -4.257], [2.007, 6.021, -4.257], [6.021, 0.0, -2.838], [6.021, 4.014, -2.838], [6.021, 8.028, -2.838], [2.007, 12.041, -2.838], [2.007, 4.014, -2.838], [2.007, 8.028, -2.838], [0.0, 8.028, -1.419], [0.0, 0.0, -1.419], [0.0, 4.014, -1.419], [4.014, 8.028, -1.419], [4.014, 0.0, -1.419], [4.014, 4.014, -1.419], [0.0, 10.034, 0.0], [0.0, 2.007, 0.0], [0.0, 6.021, 0.0], [4.014, 10.034, 0.0], [4.014, 2.007, 0.0], [4.014, 6.021, 0.0], [2.007, 6.021, 1.419], [2.007, 10.034, 1.419], [2.007, 2.007, 1.419], [6.021, 6.021, 1.419], [6.021, 10.034, 1.419], [6.021, 2.007, 1.419], [2.007, 8.028, 2.838], [2.007, 0.0, 2.838], [2.007, 4.014, 2.838], [6.021, 8.028, 2.838], [6.021, 0.0, 2.838], [6.021, 4.014, 2.838], [4.014, 4.014, 4.257], [4.014, 8.028, 4.257], [4.014, 0.0, 4.257], [8.028, 4.014, 4.257], [8.028, 8.028, 4.257], [8.028, 0.0, 4.257], [4.012, 6.022, 5.675], [4.007, 10.045, 5.682], [4.019, 1.995, 5.687], [8.034, 6.024, 5.672], [8.037, 10.041, 5.682], [8.023, 1.996, 5.687], [6.025, 6.029, 7.09], [2.007, 6.064, 7.107], [2.008, 1.953, 7.114], [6.021, 10.074, 7.103], [6.021, 1.973, 7.131], [2.009, 10.038, 7.135], [2.005, 4.008, 8.451], [6.026, 4.011, 8.514], [6.027, 8.047, 8.465], [2.027, 8.042, 8.58], [1.994, 12.021, 8.609], [6.018, 12.041, 8.608], [3.981, 3.972, 9.883], [0.038, 3.978, 9.898], [7.987, 8.213, 9.938], [4.087, 8.192, 9.968], [4.0, 11.862, 10.058], [-0.005, 11.867, 10.08], [8.009, 6.065, 11.172], [4.054, 6.029, 11.237], [3.952, 1.998, 11.313], [0.036, 2.009, 11.391], [4.35, 9.984, 11.58], [7.698, 9.974, 11.582], [1.984, 6.416, 12.992], [2.013, 9.629, 12.985], [6.05, 5.63, 13.084], [5.995, 2.502, 13.152], [2.024, 2.619, 13.208], [1.704, 0.455, 15.572], [4.749, 10.342, 16.085], [7.074, 8.371, 15.778], [7.552, 2.481, 16.219], [4.403, 4.49, 15.955], [2.159, 6.476, 16.461], [5.881, 0.497, 18.016], [0.575, 4.646, 18.312], [3.26, 8.771, 18.25], [6.037, 6.271, 17.843], [0.512, 10.075, 17.831], [3.28, 2.109, 17.673], [1.822, 0.512, 20.267], [4.448, 4.494, 20.442], [7.141, 8.488, 20.375], [2.028, 6.312, 20.84], [4.922, 10.581, 20.752], [7.453, 2.348, 20.797]]}}, {"contact_face": "(10-11)", "contact_strains_percent": [3.4, -0.9], "area_angstrom2": 80.6, "formula": "Al40As40Bi30", "electron_barrier_eV": 0.8, "hole_barrier_eV": 1.19, "interface_energy_J_per_m2": 0.9, "rough_electron_barriers_at_the_semiconductors_upper_and_lower_faces_from_the_field_in_its_middle_eV": [0.59, 1.0], "k_mesh": [4, 4, 1], "largest_force_eV_per_angstrom": 0.044, "relaxation_settled": true, "thickest_mixed_layer_angstrom": 0.0, "contact_atoms": 30, "contact_atoms_over_3.6_angstrom_from_the_semiconductors": 20, "structure_from_the_learned_potential": {"lattice_angstrom": [[4.014, 8.028, 0.0], [-8.028, 4.014, 0.0], [-2.041, 3.909, 37.022]], "species": ["Bi", "Bi", "Bi", "Bi", "Bi", "Bi", "Bi", "Bi", "Al", "Al", "Al", "Al", "Al", "As", "As", "As", "As", "As", "Al", "Al", "Al", "Al", "Al", "As", "As", "As", "As", "As", "Al", "Al", "Al", "Al", "Al", "As", "As", "As", "As", "As", "Al", "Al", "Al", "Al", "Al", "As", "As", "As", "As", "As", "Al", "Al", "Al", "Al", "Al", "As", "As", "As", "As", "As", "Al", "Al", "Al", "Al", "Al", "As", "As", "As", "As", "As", "Al", "Al", "Al", "Al", "Al", "As", "As", "As", "As", "As", "Al", "Al", "Al", "Al", "Al", "As", "As", "As", "As", "As", "Bi", "Bi", "Bi", "Bi", "Bi", "Bi", "Bi", "Bi", "Bi", "Bi", "Bi", "Bi", "Bi", "Bi", "Bi", "Bi", "Bi", "Bi", "Bi", "Bi", "Bi", "Bi"], "cartesian_positions_angstrom": [[-3.295, 7.025, -13.841], [-3.413, 11.738, -13.686], [0.479, 4.396, -13.593], [-4.026, 2.151, -12.007], [-4.04, 9.514, -11.78], [-0.126, 2.032, -11.798], [-0.059, 6.794, -11.792], [-4.002, 5.262, -11.558], [1.902, 6.076, -10.011], [-1.944, 9.997, -10.006], [-6.107, 6.004, -9.965], [-2.222, 2.043, -9.915], [-1.912, 5.99, -9.929], [1.994, 4.035, -8.588], [-6.052, 3.984, -8.554], [2.022, 8.044, -8.537], [-2.007, 8.023, -8.533], [-1.968, 4.011, -8.483], [-4.024, 8.044, -7.125], [-4.03, 4.029, -7.109], [0.001, 8.022, -7.1], [4.016, 8.023, -7.089], [0.034, 3.994, -7.076], [-0.0, 10.04, -5.694], [-4.022, 6.036, -5.697], [-4.021, 10.03, -5.683], [0.009, 1.994, -5.67], [0.006, 6.016, -5.683], [2.007, 6.021, -4.257], [-2.007, 2.007, -4.257], [-2.007, 6.021, -4.257], [-2.007, 10.034, -4.257], [-6.021, 6.021, -4.257], [2.007, 8.028, -2.838], [-2.007, 4.014, -2.838], [-2.007, 8.028, -2.838], [-6.021, 4.014, -2.838], [2.007, 4.014, -2.838], [-4.014, 8.028, -1.419], [4.014, 8.028, -1.419], [0.0, 4.014, -1.419], [0.0, 8.028, -1.419], [-4.014, 4.014, -1.419], [-4.014, 10.034, 0.0], [0.0, 2.007, 0.0], [0.0, 6.021, 0.0], [-4.014, 2.007, 0.0], [-4.014, 6.021, 0.0], [-2.007, 6.021, 1.419], [-2.007, 10.034, 1.419], [-6.021, 6.021, 1.419], [2.007, 6.021, 1.419], [-2.007, 2.007, 1.419], [-2.007, 8.028, 2.838], [-6.021, 4.014, 2.838], [2.007, 4.014, 2.838], [2.007, 8.028, 2.838], [-2.007, 4.014, 2.838], [0.0, 4.014, 4.257], [0.0, 8.028, 4.257], [-4.014, 4.014, 4.257], [-4.014, 8.028, 4.257], [0.0, 0.0, 4.257], [-0.003, 6.02, 5.691], [-4.017, 2.008, 5.695], [-3.995, 6.018, 5.693], [-4.024, 10.036, 5.684], [-0.001, 2.005, 5.683], [-6.014, 6.019, 7.073], [-2.024, 10.037, 7.087], [2.001, 6.028, 7.094], [-2.003, 2.01, 7.094], [-1.993, 6.013, 7.117], [-6.029, 4.022, 8.51], [-5.997, 8.021, 8.52], [1.972, 8.03, 8.539], [-2.039, 8.04, 8.549], [-1.95, 3.998, 8.563], [-4.005, 4.007, 9.89], [3.997, 8.037, 9.907], [-0.045, 8.064, 9.949], [0.084, 3.974, 9.973], [-4.038, 7.974, 9.978], [-0.014, 6.039, 11.337], [-3.999, 10.041, 11.316], [-3.964, 2.056, 11.369], [-4.01, 5.94, 11.356], [0.019, 1.968, 11.404], [2.022, 6.755, 13.041], [-1.979, 10.251, 13.217], [-1.97, 5.672, 13.255], [-6.007, 5.371, 13.239], [-1.966, 2.48, 13.328], [1.415, 4.322, 14.665], [-0.249, 6.308, 16.352], [-4.109, 3.52, 16.103], [-3.944, 8.384, 16.208], [-0.015, 1.242, 16.164], [-1.324, 3.749, 17.732], [-1.007, 9.26, 17.803], [-5.189, 6.005, 17.762], [2.802, 6.852, 17.672], [-2.845, 5.81, 19.897], [-2.869, 10.835, 19.806], [1.165, 3.957, 19.804], [1.437, 9.324, 19.948], [-3.981, 3.577, 21.588], [-3.964, 8.496, 21.452], [0.316, 1.577, 21.42], [0.299, 6.703, 21.278]]}, "structure_relaxed_in_r2scan": {"lattice_angstrom": [[4.014, 8.028, 0.0], [-8.028, 4.014, 0.0], [-2.011, 4.053, 36.907]], "species": ["Bi", "Bi", "Bi", "Bi", "Bi", "Bi", "Bi", "Bi", "Al", "Al", "Al", "Al", "Al", "As", "As", "As", "As", "As", "Al", "Al", "Al", "Al", "Al", "As", "As", "As", "As", "As", "Al", "Al", "Al", "Al", "Al", "As", "As", "As", "As", "As", "Al", "Al", "Al", "Al", "Al", "As", "As", "As", "As", "As", "Al", "Al", "Al", "Al", "Al", "As", "As", "As", "As", "As", "Al", "Al", "Al", "Al", "Al", "As", "As", "As", "As", "As", "Al", "Al", "Al", "Al", "Al", "As", "As", "As", "As", "As", "Al", "Al", "Al", "Al", "Al", "As", "As", "As", "As", "As", "Bi", "Bi", "Bi", "Bi", "Bi", "Bi", "Bi", "Bi", "Bi", "Bi", "Bi", "Bi", "Bi", "Bi", "Bi", "Bi", "Bi", "Bi", "Bi", "Bi", "Bi", "Bi"], "cartesian_positions_angstrom": [[-3.148, 6.887, -13.91], [-3.37, 11.667, -13.586], [0.612, 4.421, -13.522], [-4.084, 2.13, -11.912], [-4.142, 9.391, -11.771], [-0.117, 2.056, -11.799], [-0.053, 6.864, -11.759], [-3.974, 5.239, -11.551], [1.898, 6.11, -9.978], [-2.066, 9.992, -10.004], [-6.084, 6.024, -9.981], [-2.199, 2.059, -9.922], [-1.912, 6.007, -9.924], [1.989, 4.048, -8.574], [-6.065, 3.995, -8.556], [2.027, 8.074, -8.51], [-2.014, 8.027, -8.508], [-1.963, 4.021, -8.473], [-4.032, 8.041, -7.119], [-4.036, 4.027, -7.124], [-0.002, 8.033, -7.097], [4.02, 8.036, -7.082], [0.034, 3.994, -7.072], [-0.002, 10.048, -5.684], [-4.025, 6.03, -5.69], [-4.02, 10.034, -5.676], [0.009, 2.001, -5.654], [0.007, 6.021, -5.675], [2.007, 6.021, -4.257], [-2.007, 2.007, -4.257], [-2.007, 6.021, -4.257], [-2.007, 10.034, -4.257], [-6.021, 6.021, -4.257], [2.007, 8.028, -2.838], [-2.007, 4.014, -2.838], [-2.007, 8.028, -2.838], [-6.021, 4.014, -2.838], [2.007, 4.014, -2.838], [-4.014, 8.028, -1.419], [4.014, 8.028, -1.419], [0.0, 4.014, -1.419], [0.0, 8.028, -1.419], [-4.014, 4.014, -1.419], [-4.014, 10.034, 0.0], [0.0, 2.007, 0.0], [0.0, 6.021, 0.0], [-4.014, 2.007, 0.0], [-4.014, 6.021, 0.0], [-2.007, 6.021, 1.419], [-2.007, 10.034, 1.419], [-6.021, 6.021, 1.419], [2.007, 6.021, 1.419], [-2.007, 2.007, 1.419], [-2.007, 8.028, 2.838], [-6.021, 4.014, 2.838], [2.007, 4.014, 2.838], [2.007, 8.028, 2.838], [-2.007, 4.014, 2.838], [0.0, 4.014, 4.257], [0.0, 8.028, 4.257], [-4.014, 4.014, 4.257], [-4.014, 8.028, 4.257], [0.0, 0.0, 4.257], [-0.01, 6.019, 5.684], [-4.029, 2.007, 5.688], [-4.008, 6.018, 5.688], [-4.034, 10.035, 5.683], [-0.009, 2.002, 5.679], [-6.026, 6.008, 7.088], [-2.034, 10.034, 7.1], [1.988, 6.017, 7.108], [-2.016, 1.999, 7.1], [-2.005, 6.009, 7.119], [-6.04, 4.015, 8.521], [-6.027, 8.008, 8.522], [1.944, 8.021, 8.535], [-2.058, 8.031, 8.54], [-1.973, 3.992, 8.542], [-4.009, 3.985, 9.918], [3.97, 8.022, 9.919], [-0.075, 8.061, 9.969], [0.042, 3.949, 9.985], [-4.059, 7.957, 9.979], [-0.044, 6.02, 11.345], [-4.006, 10.02, 11.305], [-3.931, 2.035, 11.399], [-3.995, 5.929, 11.368], [-0.057, 1.952, 11.418], [2.01, 6.68, 13.035], [-1.963, 10.256, 13.207], [-1.96, 5.713, 13.306], [-6.046, 5.375, 13.2], [-1.976, 2.505, 13.475], [1.443, 4.285, 14.736], [-0.139, 6.3, 16.364], [-4.192, 3.568, 15.972], [-3.808, 8.396, 16.176], [0.016, 1.137, 16.066], [-1.335, 3.701, 17.549], [-1.003, 9.326, 17.704], [-5.119, 6.103, 17.785], [2.891, 6.818, 17.661], [-2.778, 5.775, 19.784], [-2.75, 10.902, 19.747], [1.118, 4.016, 19.606], [1.496, 9.43, 19.949], [-3.931, 3.677, 21.614], [-3.823, 8.548, 21.412], [0.328, 1.686, 21.314], [0.421, 6.802, 21.227]]}}], "notes_on_the_results": {"notes": ["in cells 1, 2 and 3 the two interfaces together are rich in the semiconductor's anions, as the search could choose among a face's endings and add atoms; a real contact with fewer to draw on could have another barrier", "the search could add or remove atoms at the chemical potentials given, as if from a reservoir, and the interface energy includes what that gained; had the two crystals been their only source, with pure elements left over, the same cells would give 1.06 J/m², or less if those elements reacted in turn"]}, "run_times": ["structure search with the learned potential PET-MAD, 5 runs (110 to 144 atoms): 518 to 738 s each on 16 vCPUs (AMD EPYC, Intel Xeon).", "r²SCAN relaxation in our DFT code, 4 runs (110 to 144 atoms): 167 to 473 s each on 16 vCPUs (AMD EPYC, Intel Xeon).", "r²SCAN single point in our DFT code (144 atoms): 570 s on 16 vCPUs (AMD EPYC).", "r²SCAN single point in our DFT code, 3 runs (110 to 137 atoms): 108 to 126 s each on 16 vCPUs (AMD EPYC, Intel Xeon)."]}